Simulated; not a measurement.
{"material": "Au(111) on VB(101) (CrB structure)", "family": "metal films on borides", "design": {"metal": "Au(111)", "substrate": "VB(101)"}, "interface": "Au(111) on VB(101) (CrB structure)", "metal_structure": "fcc", "model": "A clean film on a clean face, at 0 K. It is strained to a common cell with at least six of its atoms to a layer, and never to a smaller one or a multiple of that, even where the two lattices match, so it usually meets the face at many different sites. The work of adhesion is the work to part them, or twice the metal's surface energy if that is less. The contact angle follows from it by the Young–Dupré equation.", "method": "r²SCAN+rVV10 with PAW at 450 eV, in the DFT code. The learned potential PET-MAD searched for the face's reconstruction and the film's placing, and DFT relaxed the lowest that it found, with the ceramic's lower half held and the film's outer layers rigid. There is no dipole correction. Each material's crystal and surface energy, and an insulator's band edges, were calculated once beforehand, and aren't among this design's timed runs.", "check_against_measurements": {"summary": "The work of adhesion was compared with published wetting, mostly read at second hand (Samsonov 1973, Passerone 2006 and 2007, and others). Nearly all is of liquid drops, whose works were divided by 0.78, the median ratio of the liquids' measured tensions to the calculated surface energies. On 18 pairs, changes were 1.21 J/m² off, against 1.36 for predicting none. All 18 were calculated to wet fully, though 13 were measured at over 90°, perhaps on oxidised faces. Each value is then twice the metal's surface energy, whatever the substrate. With one disputed pair, Cu on TiB₂, the method is no better than predicting no change. The height is unchecked. Those pairs are all on TiB₂, ZrB₂ and HfB₂, so the other borides are unchecked, as are films of Sb, Bi and compounds.", "properties": {"work of adhesion": {"bar": "missed, with an error in a change of 1.21 J/m² where at most 0.45 was allowed, and 55% of signs right where 80% were needed", "least_change_taken_as_resolved": "1.3 J/m²"}}}, "work_of_adhesion_J_per_m2": 2.45, "work_to_part_J_per_m2": 2.74, "work_to_part_before_sides_relax_J_per_m2": 3.24, "work_to_part_by_PET_MAD_J_per_m2": 2.27, "contact_angle_degrees": 0, "metal_surface_energy_J_per_m2": 1.22, "ceramic_surface_energy_mean_of_both_faces_J_per_m2": 3.91, "first_layer_above_highest_ceramic_atom_angstrom": 1.83, "first_layer_to_nearest_ceramic_atom": {"Au–V": {"least_angstrom": 2.62, "mean_angstrom": 2.78}, "Au–B": {"least_angstrom": 2.15, "mean_angstrom": 2.48}}, "in_the_top_angstrom_of_a_cell_of_the_bare_face": "4 B and 2 V", "area_angstrom2": 67.6, "film_principal_strains": [0.0612, -0.0277], "angle_as_laid_between_film_shortest_in_plane_bond_and_face_shortest_repeat_degrees": 0.0, "k_mesh": [4, 3, 1], "crystals": ["VB is indexed in Cmcm, with a = 3.025 Å, b = 7.993 Å, c = 2.954 Å, as DFT relaxed it. It started from the Crystallography Open Database's entry 2107291, which PET-MAD relaxed first."], "structure_relaxed_by_PET_MAD": {"cell_angstrom": [[-8.457, 0.0, 0.0], [-4.228, -7.993, 0.0], [0.0, 0.0, 27.508]], "elements": ["V", "V", "V", "V", "B", "B", "B", "B", "V", "V", "V", "V", "B", "B", "B", "B", "V", "V", "V", "V", "B", "B", "B", "B", "V", "V", "V", "V", "B", "B", "B", "B", "V", "V", "B", "B", "V", "V", "B", "B", "V", "V", "V", "V", "B", "B", "B", "B", "V", "V", "V", "V", "B", "B", "B", "B", "V", "V", "V", "V", "B", "B", "B", "B", "Au", "Au", "Au", "Au", "Au", "Au", "Au", "Au", "Au", "Au", "Au", "Au", "Au", "Au", "Au", "Au", "Au", "Au", "Au", "Au", "Au", "Au", "Au", "Au", "Au", "Au", "Au", "Au", "Au", "Au", "Au", "Au", "Au", "Au", "Au", "Au"], "positions_angstrom": [[-7.904, -2.786, 5.536], [-3.676, -2.786, 5.536], [-5.79, -1.212, 5.536], [-1.561, -1.212, 5.536], [-7.862, -0.554, 5.5], [-3.634, -0.554, 5.5], [-5.748, -3.444, 5.5], [-9.977, -3.444, 5.5], [-6.819, -6.838, 6.544], [-11.048, -6.838, 6.544], [-4.705, -5.153, 6.545], [-8.934, -5.153, 6.545], [-6.813, -4.53, 6.384], [-2.584, -4.53, 6.384], [-4.698, -7.461, 6.384], [-8.927, -7.461, 6.384], [-5.725, -2.806, 7.592], [-1.497, -2.806, 7.592], [-7.839, -1.191, 7.592], [-3.611, -1.191, 7.592], [-5.718, -0.486, 7.57], [-1.49, -0.486, 7.57], [-7.833, -3.511, 7.57], [-3.604, -3.511, 7.57], [-4.645, -6.813, 8.627], [-8.873, -6.813, 8.627], [-6.759, -5.177, 8.627], [-10.987, -5.177, 8.627], [-4.645, -4.499, 8.627], [-8.873, -4.499, 8.627], [-6.759, -7.491, 8.627], [-10.987, -7.491, 8.627], [-7.788, -2.812, 9.719], [-3.561, -2.818, 9.719], [-7.784, -0.506, 9.706], [-3.558, -0.509, 9.702], [-5.674, -1.184, 9.709], [-1.442, -1.188, 9.714], [-5.67, -3.486, 9.715], [-9.904, -3.495, 9.712], [-6.704, -6.809, 10.748], [-10.937, -6.81, 10.734], [-4.595, -5.173, 10.754], [-8.821, -5.185, 10.758], [-6.702, -4.496, 10.758], [-2.486, -4.5, 10.766], [-4.589, -7.486, 10.75], [-8.823, -7.502, 10.751], [-5.632, -2.824, 11.856], [-9.868, -2.852, 11.833], [-7.752, -1.149, 11.818], [-3.51, -1.179, 11.799], [-5.633, -0.504, 11.84], [-1.412, -0.477, 11.806], [-7.76, -3.516, 11.819], [-3.52, -3.506, 11.884], [-4.552, -6.781, 12.817], [-8.781, -6.839, 12.82], [-6.668, -5.18, 12.811], [-10.902, -5.209, 12.84], [-4.558, -4.535, 12.864], [-8.815, -4.599, 12.833], [-6.684, -7.415, 12.813], [-10.892, -7.442, 12.779], [-12.24, -5.796, 15.159], [-10.965, -3.303, 14.889], [-14.028, -9.062, 14.007], [-9.085, -5.338, 15.005], [-7.815, -2.899, 14.025], [-11.263, -8.325, 14.746], [-15.111, -6.707, 14.974], [-13.837, -3.622, 14.793], [-16.98, -9.039, 14.419], [-13.756, -6.825, 17.356], [-12.437, -4.014, 17.353], [-15.251, -9.362, 17.066], [-10.91, -6.843, 17.304], [-9.607, -4.003, 17.364], [-12.435, -9.486, 17.056], [-16.619, -6.785, 17.308], [-15.276, -4.126, 17.179], [-18.093, -9.48, 17.052], [-15.225, -7.691, 19.641], [-13.816, -5.026, 19.641], [-12.406, -2.362, 19.641], [-12.406, -7.691, 19.641], [-10.997, -5.026, 19.641], [-9.587, -2.362, 19.641], [-9.587, -7.691, 19.641], [-8.178, -5.026, 19.641], [-6.768, -2.362, 19.641], [-12.406, -5.914, 22.008], [-10.997, -3.25, 22.008], [-13.816, -8.579, 22.008], [-9.587, -5.914, 22.008], [-8.178, -3.25, 22.008], [-10.997, -8.579, 22.008], [-15.225, -5.914, 22.008], [-13.816, -3.25, 22.008], [-16.634, -8.579, 22.008]]}, "structure_relaxed_by_DFT": {"cell_angstrom": [[-8.457, 0.0, 0.0], [-4.228, -7.993, 0.0], [0.0, 0.0, 27.508]], "elements": ["V", "V", "V", "V", "B", "B", "B", "B", "V", "V", "V", "V", "B", "B", "B", "B", "V", "V", "V", "V", "B", "B", "B", "B", "V", "V", "V", "V", "B", "B", "B", "B", "V", "V", "B", "B", "V", "V", "B", "B", "V", "V", "V", "V", "B", "B", "B", "B", "V", "V", "V", "V", "B", "B", "B", "B", "V", "V", "V", "V", "B", "B", "B", "B", "Au", "Au", "Au", "Au", "Au", "Au", "Au", "Au", "Au", "Au", "Au", "Au", "Au", "Au", "Au", "Au", "Au", "Au", "Au", "Au", "Au", "Au", "Au", "Au", "Au", "Au", "Au", "Au", "Au", "Au", "Au", "Au", "Au", "Au", "Au", "Au"], "positions_angstrom": [[-7.904, -2.786, 5.536], [-3.676, -2.786, 5.536], [-5.79, -1.212, 5.536], [-1.561, -1.212, 5.536], [-7.862, -0.554, 5.5], [-3.634, -0.554, 5.5], [-5.748, -3.444, 5.5], [-9.977, -3.444, 5.5], [-6.819, -6.838, 6.544], [-11.048, -6.838, 6.544], [-4.705, -5.153, 6.545], [-8.934, -5.153, 6.545], [-6.813, -4.53, 6.384], [-2.584, -4.53, 6.384], [-4.698, -7.461, 6.384], [-8.927, -7.461, 6.384], [-5.725, -2.806, 7.592], [-1.497, -2.806, 7.592], [-7.839, -1.191, 7.592], [-3.611, -1.191, 7.592], [-5.718, -0.486, 7.57], [-1.49, -0.486, 7.57], [-7.833, -3.511, 7.57], [-3.604, -3.511, 7.57], [-4.645, -6.813, 8.627], [-8.873, -6.813, 8.627], [-6.759, -5.177, 8.627], [-10.987, -5.177, 8.627], [-4.645, -4.499, 8.627], [-8.873, -4.499, 8.627], [-6.759, -7.491, 8.627], [-10.987, -7.491, 8.627], [-7.792, -2.815, 9.709], [-3.562, -2.821, 9.708], [-7.788, -0.498, 9.696], [-3.559, -0.502, 9.701], [-5.675, -1.179, 9.696], [-1.449, -1.182, 9.706], [-5.675, -3.492, 9.703], [-9.905, -3.499, 9.707], [-6.71, -6.802, 10.741], [-10.936, -6.801, 10.715], [-4.592, -5.179, 10.738], [-8.824, -5.19, 10.739], [-6.709, -4.49, 10.739], [-2.483, -4.493, 10.758], [-4.594, -7.492, 10.739], [-8.823, -7.503, 10.741], [-5.628, -2.828, 11.797], [-9.862, -2.838, 11.81], [-7.74, -1.15, 11.779], [-3.516, -1.174, 11.801], [-5.623, -0.517, 11.839], [-1.408, -0.499, 11.821], [-7.752, -3.5, 11.833], [-3.509, -3.489, 11.878], [-4.535, -6.794, 12.803], [-8.778, -6.85, 12.823], [-6.659, -5.169, 12.789], [-10.882, -5.192, 12.843], [-4.55, -4.525, 12.84], [-8.805, -4.575, 12.822], [-6.672, -7.432, 12.814], [-10.887, -7.443, 12.758], [-12.234, -5.757, 15.112], [-10.944, -3.259, 14.873], [-13.938, -9.034, 14.084], [-9.049, -5.29, 14.967], [-7.767, -2.854, 14.064], [-11.148, -8.26, 14.734], [-15.084, -6.678, 14.931], [-13.754, -3.536, 14.692], [-16.858, -8.943, 14.586], [-13.714, -6.846, 17.245], [-12.482, -4.003, 17.251], [-15.309, -9.364, 17.064], [-10.874, -6.815, 17.204], [-9.642, -4.003, 17.279], [-12.512, -9.502, 16.889], [-16.587, -6.768, 17.205], [-15.32, -4.116, 17.002], [-18.168, -9.485, 17.032], [-15.218, -7.712, 19.472], [-13.809, -5.048, 19.472], [-12.399, -2.383, 19.472], [-12.399, -7.712, 19.472], [-10.99, -5.048, 19.472], [-9.58, -2.383, 19.472], [-9.58, -7.712, 19.472], [-8.171, -5.048, 19.472], [-6.761, -2.383, 19.472], [-12.399, -5.936, 21.84], [-10.99, -3.272, 21.84], [-13.809, -8.6, 21.84], [-9.58, -5.936, 21.84], [-8.171, -3.272, 21.84], [-10.99, -8.6, 21.84], [-15.218, -5.936, 21.84], [-13.809, -3.272, 21.84], [-16.628, -8.6, 21.84]]}, "work_of_adhesion_is_capped": "The calculated work to part is larger than the metal's own work of cohesion, so the work of adhesion is the latter. The work to part is the interface's, and a margin of under about 0.1 J/m² doesn't settle which would break first.", "run_times": ["search of a film's placings with PET-MAD (100 atoms): 59 s on 16 vCPUs (AMD EPYC).", "r²SCAN+rVV10 relaxation of a slab, 5 runs (36 to 100 atoms): 35 to 1,006 s each on 16 vCPUs (AMD EPYC, Intel Xeon)."]}